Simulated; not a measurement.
{"formula": "BaAu2GeS4", "space_group": "C222_1", "property": "surface energy and band edges", "of": {"face": "(0 1 0)", "termination": "Ba, with 2 S at 0.69 Å beneath it as cut"}, "method": {"name": "r²SCAN on a slab, with HSE06 for the band edges that are marked so", "program": "dft", "known_error": "In our tests on ten faces, ionisation energies were on average 0.4 eV off in HSE06 and 0.8 in r²SCAN, and up to 1.1 and 1.7 too low (MgO), and seven faces' affinities 0.3 and 0.4 eV off on average, and up to 0.9 and 1.2; the surface energy is untested."}, "notes": ["The slab is bare and stoichiometric. A learned potential (PET-OMat) chose its cut and starting positions, from which r²SCAN relaxed it, with its middle held. A reconstruction may have been missed.", "The values leave out spin–orbit coupling.", "The remaining notes are on the crystal's structure and ground state.", "The gap in r²SCAN is typically 20 to 30% too narrow, by our tests."], "caution": "Some of these results are doubtful; see the notes after them.", "structure": {"cell": {"a": 6.471, "b": 11.122, "c": 11.096}, "sites": [["Ba", "4b", 0, 0.2272, 0.25], ["Au", "8c", 0.0207, 0.0925, 0.5932], ["Ge", "4a", 0.4791, 0, 0], ["S", "8c", 0.1806, 0.335, 1], ["S", "8c", 0.2167, 0.4903, 0.3324]], "relaxed_in": "r²SCAN", "starting_structure": "a guess, made by putting other elements into another crystal's structure, and relaxing or resizing it with learned potentials", "slab": {"atoms": 48, "thickness_A": 16.7, "surface_cell": {"a": 6.47, "b": 11.1, "gamma": 90.0}}}, "values": {"surface_energy_J_per_m2": 0.4, "ionisation_energy_eV": 4.18, "electron_affinity_eV": 2.91, "ionisation_energy_hse06_eV": 4.43, "electron_affinity_hse06_eV": 2.68, "gap_at_face_eV": 1.26, "tensile_surface_stress_averaged_over_directions_N_per_m": 0.2, "outer_atoms_move_out_from_slab_middle_A": {"Ba": -0.67}}, "ground_state": {"method": "r²SCAN", "program": "dft", "energy_above_hull_meV_per_atom": 0, "magnetic_order": "none"}, "notes_on_the_results": {"notes": ["The surface stress isn't converged with thickness: a thinner slab gives 0.5 N/m.", "The cut breaks 11.1 Ba–S (3.24 to 3.37 Å) bonds per nm², besides 5.6 Au–S (3.17 Å) contacts, for the two new faces together.", "Another cut of this face gives 0.4 J/m²."]}, "run_times": {"this_property": ["The learned potential PET-OMat, first guess at the structure, which DFT may not use (16 atoms): 9 s on 4 vCPUs (AMD EPYC).", "The learned potential PET-OMat, screening and relaxations of candidate slabs, 3 runs (at most 128 atoms): from 49 s (1 face) to 9.2 min (12 faces) on 16 vCPUs, summing to 11 min.", "r²SCAN relaxation in a fixed cell, 8 runs (6 k-points, cell with vacuum): from 28 s (32 atoms, 4 steps) to 67 s (80 atoms, 5 steps) on 16 vCPUs, summing to 5.8 min.", "r²SCAN single point, 6 runs (8 k-points, cell with vacuum): from 22 s (32 atoms) to 56 s (80 atoms) on 16 vCPUs (Intel Xeon), summing to 3.9 min.", "r²SCAN single point, 9 runs: from 32 s (16 atoms, 40 k-points) to 69 s (32 atoms, 8 k-points, cell with vacuum) on 4 vCPUs (Intel Xeon), summing to 7.5 min.", "r²SCAN single point with band energies, 4 runs (8 k-points, bands at 14 k-points, cell with vacuum): from 56 s (48 atoms) to 2.9 min (80 atoms) on 16 vCPUs (Intel Xeon), summing to 7.4 min.", "r²SCAN single point with band energies, 2 runs (16 atoms, bands at 1 k-point): 13 s (24 k-points) and 17 s (63 k-points) on 4 vCPUs (Intel Xeon).", "HSE06 single point with band energies (16 atoms, 63 k-points, bands at 1 k-point): 19 s on 32 vCPUs (AMD EPYC).", "HSE06 single point, 4 runs (cell with vacuum): from 57 s (32 atoms, 4 k-points) to 88 s (48 atoms, 2 k-points) on 16 vCPUs, summing to 4.5 min.", "Together these used 9.5 vCPU-hours.", "These runs were for 4 cuts of its faces together."]}}